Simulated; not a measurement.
{"formula": "La3PdIn12", "space_group": "P4/mmm", "property": "orbital make-up of the electronic states", "method": {"name": "r²SCAN, with Löwdin's projections of the states", "program": "our DFT code", "known_error": "In our tests on 61 crystals, our DFT code and VASP agreed within 0.05 eV on a centre and 1 point on a share nine times in ten, but another choice of orbitals often changes a share by 10 to 60% of itself, and typically moves a centre by 0.1 eV, or by 0.3 for an early metal's d and 0.7 for a metal's p."}, "notes": ["Our DFT code projects the states on free atoms' orbitals, made orthogonal by Löwdin's method, and our own script averages over energy, so counts and shares are approximate.", "A shell's centre is the mean energy of the middle 80% of its filled states, over all its element's atoms, and its marks are the means around their 10% and 90% points. Its count includes its share of the bonds, so a formally empty shell has one too.", "Energies are from the Fermi level, and states are counted down to −12 eV, or −17 for La 5d, In 5s and In 5p. A shell may have gaps between its marks, so its centre is a mean and needn't be a level. Weight in a distant band can pull a mark far out, and the centre too.", "Densities of states are of both spins, and are converged to about 5%, except beside narrow peaks and in dips. Those at the Fermi level are averaged over about 0.1 eV, so beside a steep edge they take in its tail.", "The rest of the states lies in shells that aren't named, such as most elements' outer s, or in no orbital, as between the atoms. Most metals' empty p shells aren't projected on, so their neighbours' counts and shares take in part of that weight.", "The d shell of La is wide enough to take in part of the neighbours' states, so its weight in the filled states and at the Fermi level can be too high.", "The f shell of La is empty in the free atom, so its count is mixed in from other states, and its weight in the filled states and at the Fermi level depends much on the projection.", "These states are calculated without spin–orbit coupling, which would split In 5p."], "values": {"filled_shells": {"La 5d": {"electrons_per_atom": 2.5, "centre_eV": -2.1, "lower_mark_eV": -5.6, "upper_mark_eV": -0.4}, "La 4f": {"electrons_per_atom": 0.1, "centre_eV": -1.11, "lower_mark_eV": -3.7, "upper_mark_eV": -0.1}, "Pd 4d": {"electrons_per_atom": 9.4, "centre_eV": -2.86, "lower_mark_eV": -4.2, "upper_mark_eV": -1.8}, "In 5s": {"electrons_per_atom": 1.1, "centre_eV": -5.15, "lower_mark_eV": -8.1, "upper_mark_eV": -1.7}, "In 5p": {"electrons_per_atom": 1.8, "centre_eV": -2.87, "lower_mark_eV": -7.0, "upper_mark_eV": -0.5}}, "states_at_the_fermi_level_per_eV_per_atom": 0.47, "mean_states_per_eV_per_atom_in_ranges_from_the_fermi_level": {"−1.5 to 0 eV": 0.55, "−0.3 to 0 eV": 0.49, "0 to 0.3 eV": 0.48, "0 to 1.5 eV": 0.5}, "shares_at_the_fermi_level_percent": {"In 5p": 50, "La 5d": 23, "In 5s": 14, "La 4f": 5, "Pd 4d": 4, "the rest": 3}, "states_at_the_fermi_level_per_eV_per_atom_of_its_element": {"La 5d": 0.57, "La 4f": 0.13, "Pd 4d": 0.32, "In 5s": 0.089, "In 5p": 0.31}}, "structure": {"cell": {"a": 4.717, "c": 18.39}, "sites": [["La", "1a", 0, 0, 0], ["La", "2g", 0, 0, 0.265], ["Pd", "1b", 0, 0, 0.5], ["In", "1c", 0.5, 0.5, 0], ["In", "1d", 0.5, 0.5, 0.5], ["In", "2h", 0.5, 0.5, 0.2545], ["In", "4i", 0, 0.5, 0.1314], ["In", "4i", 0, 0.5, 0.3971]], "relaxed_in": "r²SCAN", "starting_structure": "a calculated one from the Alexandria database"}, "ground_state": {"method": "r²SCAN", "program": "our DFT code", "energy_above_hull_meV_per_atom": 73, "magnetic_order": "none"}, "notes_on_the_results": {"notes": ["Within 1.5 eV of the Fermi level the density of states, per eV and atom and averaged over about 0.1 eV, is highest (0.74) at −1.30 eV. It stays above half of that from −2.88 to +0.33 eV, which reaches beyond those 1.5 eV. Within 1.5 eV of the Fermi level it is lowest (0.32) at +0.40 eV."]}, "run_times": {"this_property": ["Our DFT code, r²SCAN single point with density of states (16 atoms, 192 k-points, 784-point k-mesh for the density of states): 56 s on 16 vCPUs (Intel Xeon)."]}}